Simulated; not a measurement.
{"formula": "MnCrN2", "space_group": "P6_3/mmc", "property": "band gap", "method": {"name": "HSE06, without phonons or spin–orbit coupling", "program": "dft", "known_error": "In our tests HSE06 left no gap in two magnets that are measured to have one of about 1 eV or more."}, "notes": ["The calculation keeps the crystal's symmetry, so it could miss a gap that needs orbitals or charges to order, or atoms to pair.", "The remaining notes are on the crystal's structure and ground state.", "A non-collinear magnetic order, of which none was calculated, may be lower.", "r²SCAN can give a metal moments that are too large, or that the real one lacks, and can choose the wrong order."], "caution": "The crystal's structure or ground state is in some doubt; see the notes after the results.", "values": {"band_gap_eV": 0.0}, "structure": {"cell": {"a": 2.815, "c": 10.374}, "sites": [["Mn", "2a", 0, 0, 0], ["Cr", "2b", 0, 0, 0.25], ["N", "4f", "1/3", "2/3", 0.1315]], "relaxed_in": "r²SCAN", "starting_structure": "a guess, made by putting other elements into another crystal's structure, and relaxing or resizing it with learned potentials"}, "ground_state": {"method": "r²SCAN", "program": "dft", "energy_above_hull_meV_per_atom": 230, "band_gap_eV": 0.0, "magnetic_order": "antiferromagnetic"}, "notes_on_the_results": {"notes": ["The remaining notes are on the crystal's structure and ground state.", "Another structure of this formula, one from the Materials Project in space group Pna2_1, lies 56 meV per atom below the crystal.", "In its magnetic order, a distortion strains the crystal by up to 1.8% and shifts atoms by up to 0.03 Å, which is averaged out in the structure that is given."]}, "run_times": {"this_property": ["HSE06 single point with band energies, 2 runs (16 atoms, 120 k-points, bands at 13 k-points, spin-polarised): 50 to 51 s each on 16 vCPUs (AMD EPYC).", "PBEsol+U single point, 4 runs (16 atoms, 20 k-points, spin-polarised): 5 to 7 s each on 4 vCPUs (AMD EPYC), summing to 25 s.", "PBEsol+U search for the lowest filling of the orbitals (16 atoms, 20 k-points, spin-polarised, light settings): 12 s on 4 vCPUs (AMD EPYC).", "Together these used 29 vCPU-minutes."]}}